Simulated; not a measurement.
{"material": "amorphous Ni₅₀Si₃₂Co₁₈", "nominal_atomic_percent": {"Co": 18.0, "Ni": 50.0, "Si": 32.0}, "how_its_cells_were_made": "The learned potential PET-OMat-S 1.0 cooled 6 melts of about 100 atoms (starting temperature 1800 to 2000 K) at 20 to 58 K/ps, with its pressure corrected to DFT's, to 45% of their starting temperature, and then to 300 K in a few ps. VASP, in r²SCAN at one k-point, with collinear spin from a ferromagnetic start, then relaxed each glass's atoms and volume at 0 K. So fast a quench leaves more disorder than a real glass has, and the composition may really crystallise or unmix.", "cell": "Number 2 of 6. One cell's values scatter about the glass's.", "atoms_in_the_cell": {"Co": 18, "Ni": 50, "Si": 32}, "structure": {"method": "A learned potential's quench, relaxed in r²SCAN by VASP.", "cubic_cell_side_angstrom": 10.312, "positions_angstrom": {"Co": [[5.0, 5.25, 7.67], [9.56, 3.28, 7.71], [7.02, 3.88, 8.29], [7.33, 9.22, 9.39], [0.91, 4.63, 2.46], [2.79, 8.24, 0.72], [4.34, 9.64, 2.48], [8.81, 5.67, 1.61], [2.82, 1.37, 2.33], [3.85, 9.84, 6.56], [7.31, 8.47, 5.38], [6.32, 6.84, 8.94], [7.02, 3.39, 1.76], [2.77, 5.76, 6.97], [1.68, 3.42, 7.72], [0.85, 1.06, 7.91], [8.99, 0.73, 5.97], [8.7, 9.86, 3.82]], "Ni": [[9.1, 7.36, 9.88], [2.83, 8.65, 4.63], [2.95, 9.56, 8.9], [5.99, 3.74, 5.97], [6.57, 0.49, 4.87], [10.19, 7.73, 7.61], [6.94, 10.05, 7.17], [6.09, 5.63, 2.18], [1.88, 4.35, 5.21], [4.93, 1.65, 6.36], [8.42, 7.52, 3.1], [9.03, 6.48, 5.57], [5.31, 0.68, 8.89], [7.01, 7.47, 0.95], [4.81, 5.41, 4.93], [3.67, 4.97, 2.77], [9.65, 10.12, 9.98], [0.98, 4.14, 10.13], [0.62, 2.31, 1.54], [7.61, 2.73, 4.49], [7.77, 5.06, 3.9], [2.42, 1.71, 5.94], [4.6, 7.44, 6.32], [9.86, 4.11, 4.73], [8.73, 5.63, 8.18], [9.68, 1.83, 3.74], [5.08, 4.77, 10.3], [2.71, 5.72, 0.68], [1.29, 0.44, 4.2], [1.9, 7.0, 2.66], [5.3, 1.61, 2.98], [1.27, 6.29, 8.93], [2.44, 2.08, 9.85], [4.61, 3.03, 8.6], [1.52, 0.11, 0.56], [8.77, 3.68, 10.16], [1.18, 9.63, 6.37], [0.1, 8.43, 1.39], [3.79, 7.05, 8.95], [3.8, 2.98, 4.31], [4.61, 2.46, 0.84], [0.36, 8.5, 3.77], [6.55, 9.08, 2.94], [5.11, 8.8, 0.03], [8.15, 1.47, 8.71], [4.45, 7.35, 3.18], [6.3, 0.43, 0.93], [6.74, 6.16, 6.36], [1.08, 7.04, 5.57], [8.58, 1.53, 0.98]], "Si": [[6.45, 6.86, 4.13], [3.71, 0.66, 4.39], [7.16, 1.97, 6.71], [7.87, 7.75, 7.53], [5.22, 8.79, 8.1], [3.86, 0.34, 0.47], [3.25, 1.29, 7.93], [5.13, 9.02, 4.79], [0.96, 8.53, 9.51], [6.58, 2.46, 10.03], [7.29, 5.32, 10.31], [9.23, 9.84, 7.86], [9.56, 8.75, 5.64], [3.72, 3.67, 6.48], [2.89, 6.3, 4.55], [0.53, 6.27, 0.79], [3.08, 4.7, 9.04], [0.03, 2.07, 9.67], [2.5, 8.01, 7.2], [0.3, 2.25, 5.9], [9.15, 3.57, 2.41], [8.15, 4.41, 6.2], [1.57, 2.73, 3.69], [5.71, 3.82, 3.51], [0.39, 5.3, 6.93], [10.18, 6.22, 3.6], [2.67, 3.51, 1.34], [8.22, 9.3, 1.31], [7.44, 1.15, 2.84], [4.66, 6.83, 0.94], [10.25, 0.24, 2.24], [2.1, 9.34, 2.56]]}}, "density": {"method": "The volume that VASP's r²SCAN gave after the learned potential's quench.", "known_error": "Against 31 measured amorphous metals it was 3% high on average, and its root-mean-square error in a change was 9%.", "g_per_cm3": 7.41}}